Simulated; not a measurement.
{"formula": "HfRhCu4", "space_group": "F-43m", "property": "optical response and colour of a metal", "method": {"name": "r²SCAN", "program": "dft", "known_error": "In our tests on 21 metals, its reflectance near 633 nm missed the measured one by 4 percentage points in the median, but by 19 to 28 in copper, TiN and AuAl₂, and in an earlier test by 38 in VN."}, "notes": ["The spectrum is that of independent particles, without local fields or spin–orbit coupling. The free electrons' damping isn't calculated, but taken as 0.1 eV. The transitions between bands are smeared by 0.1 eV, and their lifetimes, which would smooth peaks and dips, are left out.", "A reflectance is a flat surface's at normal incidence, and the colour is that of its mirror reflection in daylight. They and ε are means over polarisations. The film is free-standing and has that mean ε, and the sunlight is AM1.5G. The sphere is far smaller than the wavelength, and a value for a range is a mean over photon energy. The dip is the lowest clear local minimum from 390 to 750 nm, and its place is only rough.", "r²SCAN puts the filled d bands of Cu too high, so any transitions from them begin too low, in a true metal by some tenths of an eV.", "The lowest plasmon is taken as the first energy at which ε₁ rises through zero with an ε₂ under 2, or under 5 if that zero is sharp. The strongest peak of energy loss can lie far higher."], "structure": {"cell": {"a": 6.797}, "sites": [["Hf", "4a", 0, 0, 0], ["Rh", "4c", 0.25, 0.25, 0.25], ["Cu", "16e", 0.6245, 0.6245, 0.6245]], "relaxed_in": "r²SCAN", "starting_structure": "a calculated one from the Alexandria database"}, "values": {"unscreened_plasma_energy_of_free_electrons_eV": 3.9, "lowest_plasmon_eV": 6.75, "interband_onset_eV": null, "reflectance_percent": {"450 nm": 60, "550 nm": 54, "633 nm": 52, "650 nm": 51}, "permittivity_at_633_nm": {"ε1": 4.1, "ε2": 21}, "dip_in_reflectance": {"wavelength_nm": 410, "reflectance_percent": 48}, "interband_ε2": {"0.5 eV": 69, "0.75 eV": 51, "1 eV": 37, "1.25 eV": 35, "1.5 eV": 22, "2 eV": 21, "3 eV": 14, "5 eV": 8.6}, "colour_CIELAB": {"L*": 79, "a*": -2, "b*": -3, "C*": 4}, "sunlight_absorbed_by_an_opaque_piece_percent": 41, "daylight_through_a_10_nm_film_percent": 19, "absorption_of_a_small_sphere_in_water_um2_per_um3": {"400 to 700 nm": 13, "700 to 1350 nm": 5.5}, "mean_interband_ε2_from_800_to_2500_nm": 42}, "ground_state": {"method": "r²SCAN", "program": "dft", "energy_above_hull_meV_per_atom": 16, "magnetic_order": "none"}, "notes_on_the_results": {"notes": ["The mean ε₁ first rises through zero at 1.68 eV, but with an ε₂ of 17 that is too damped to count as a plasmon. The lowest zero that is sharp, or has little loss, is the plasmon at 6.75 eV.", "Up to 8 eV, the mean ε₂ of the transitions between bands has local peaks of 25 at 2.4 eV, 15 at 3.7 eV and 6.2 at 6.9 eV. It is already over 1 at 0.3 eV, the lowest energy that is looked at, so no onset is given. A clear window, in which it stays under 1 just above the plasmon, is looked for only where the plasmon lies under 5 eV.", "Between 0.5 and 5 eV, a small sphere of it in water absorbs with its most prominent peak at 3.32 eV, where its cross-section for each volume is 35 μm² per μm³ and ε is −2.1 + 10i. By 5 eV that cross-section has risen further, to 62. The sphere's plasmon needs ε₁ near −3.5 and a small ε₂."]}, "run_times": {"this_property": ["r²SCAN single point with independent-particle optics (6 atoms, 9×9×9 k-mesh, 97 bands, k·p interpolation between the k-points): 32 s on 4 vCPUs (AMD EPYC)."]}}